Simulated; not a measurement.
{"material": "amorphous Zr₆₂Ba₃₈ oxide", "nominal_atomic_percent": {"Ba": 14.5, "O": 61.83, "Zr": 23.66}, "how_its_cells_were_made": "The learned potential PET-MAD-S 1.6 cooled 6 melts of about 101 atoms (starting temperature 4200 to 4400 K) at 92 to 97 K/ps, with its pressure corrected to DFT's, to 45% of their starting temperature, and then to 300 K in a few ps. VASP, in r²SCAN+rVV10 without spin, then relaxed each glass's atoms and volume at 0 K. Springs kept the hot anions from pairing. So fast a quench leaves more disorder than a real glass has, and the composition may really crystallise or unmix.", "cells": 6, "density": {"method": "The volume that VASP's r²SCAN+rVV10 gave after the learned potential's quench.", "known_error": "It was 4% from the measured density (root mean square) in 45 oxide glasses and dense films.", "g_per_cm3": 5.18}, "thermal_conductivity": {"method": "Calculated by the harmonic theory of Allen and Feldman, in r²SCAN+rVV10 without spin, by our plane-wave PAW DFT code. That relaxed each cell's atoms again at its volume, to 0.003 eV/Å, and found its force constants by perturbation theory, at 500 eV and Γ. They were interpolated to 4×4×4 wavevectors, with the long-ranged forces of the Born charges. A mode's diffusivity sums its couplings to the others by the heat flux, and we gave that sum's delta function a Gaussian's standard deviation of 0.89 to 0.95 meV, which is four spacings of the lower half of the modes. The modes have Bose–Einstein statistics, and the structure is frozen at every temperature. Anharmonicity, the long free paths of sound waves, any electrons' heat and a film's interfaces are left out.", "known_error": "It usually reads low, and it failed its check on films. For about 55 bulk oxide glasses at room temperature, it gave a median 0.8 of the measured value, and 0.65 to 1.1 for eight in ten. About a quarter of those were measured as diffusivities, which we multiplied by our own heat capacities. For 19 oxide and nitride films the median was 0.8 too, but that range was 0.5 to 1.6, and it predicted the changes between one laboratory's films no better than assuming none. In–Zn and In–Ga–Zn oxides read 0.45 to 0.75, and no oxide of Hf or Zr could be checked. Other temperatures are nearly unchecked, and the cold values can be much lower still, as Si₃N₄'s was at 100 K.", "numerical_tests": "In tests on three to fourteen oxide cells each, other k-points, a higher cutoff or HSE06 moved the value at 300 K by under 2%. Twice the atoms moved Al₂O₃'s by 2%, and SiO₂'s by −1 ± 8%. VASP's force constants, with our own sum, agreed within 3% in two cells.", "cautions": ["Some of these results are doubtful; see the notes after them."], "at_300_k_w_per_m_k": 0.626, "its_standard_error_over_the_cells": 0.01, "by_cell_at_300_k_w_per_m_k": {"1": 0.664, "2": 0.631, "3": 0.574, "4": 0.627, "5": 0.628, "6": 0.633}, "thermal_diffusivity_at_300_k_mm2_per_s": 0.311, "by_temperature_w_per_m_k": {"100 K": 0.344, "150 K": 0.456, "200 K": 0.535, "250 K": 0.589, "300 K": 0.626, "400 K": 0.672, "500 K": 0.696, "600 K": 0.711}, "notes_on_the_results": {"cautions": ["In cell 6, some interpolated modes away from Γ are imaginary, and are left out."]}}, "minimum_thermal_conductivity": {"method": "Cahill and Pohl's formula, for comparison, with the speeds of sound from Voigt's averages of VASP's r²SCAN+rVV10 elastic constants. For those a learned potential proposed how the ions follow a strain.", "known_error": "For about 75 oxides and nitrides, the value at 300 K was a median 1.0 times the measured one, and 0.7 to 1.6 for eight in ten. Such cells' Young's moduli average about a fifth under the measured ones, so the speeds are probably a tenth low.", "longitudinal_and_transverse_speeds_km_per_s": [4.44, 2.27], "at_300_k_w_per_m_k": 0.72, "at_high_temperature_w_per_m_k": 0.77}, "thermodynamics": {"method": "Our harmonic sums over the same r²SCAN+rVV10 modes of our DFT code, at constant volume.", "known_error": "They weren't checked against measurements. They leave out anharmonicity, expansion, the glass transition and the configurational entropy.", "heat_capacity_j_per_g_k": {"100 K": 0.184, "150 K": 0.262, "200 K": 0.32, "250 K": 0.361, "300 K": 0.389, "400 K": 0.425, "500 K": 0.444, "600 K": 0.456}, "vibrational_entropy_at_300_k_j_per_k_and_mole_of_atoms": 23.6, "zero_point_energy_mev_per_atom": 58.8}, "vibrations": {"method": "Our sums over the same harmonic r²SCAN+rVV10 modes and Allen–Feldman diffusivities of our DFT code, with the cells pooled. A participation ratio is 1 where all atoms share a mode's energy equally.", "known_error": "They weren't checked against measurements. In four cells of various glasses, VASP's wavenumbers agreed within about 5 cm⁻¹ (root mean square). So small a cell describes the lowest band poorly, and overstates a localised mode's participation ratio.", "columns": ["per cent of the modes", "their mean diffusivity in mm²/s", "per cent of the conductivity at 300 K", "their mean participation ratio at Γ", "per cent of the infrared intensity at Γ, by the Born charges of every cell"], "by_wavenumber_per_cm": {"0 to 50": [3.6, 0.612, 8.7, 0.14, 0.3], "50 to 100": [11.1, 0.415, 18.3, 0.2, 1.2], "100 to 150": [10.7, 0.353, 14.7, 0.32, 2.8], "150 to 200": [9.5, 0.29, 10.4, 0.39, 3.8], "200 to 250": [9.4, 0.261, 9.0, 0.38, 5.8], "250 to 300": [8.4, 0.265, 7.8, 0.36, 9.8], "300 to 350": [7.4, 0.273, 6.6, 0.34, 11.5], "350 to 400": [6.9, 0.272, 5.8, 0.31, 12.7], "400 to 450": [6.4, 0.259, 4.8, 0.29, 12.2], "450 to 500": [6.5, 0.252, 4.4, 0.27, 15.4], "500 to 550": [5.7, 0.257, 3.5, 0.26, 12.0], "550 to 600": [4.4, 0.245, 2.4, 0.24, 5.6], "600 to 650": [2.4, 0.274, 1.3, 0.22, 2.8], "650 to 700": [3.1, 0.251, 1.4, 0.23, 1.9], "700 to 750": [3.1, 0.153, 0.8, 0.17, 1.5], "750 to 800": [1.3, 0.053, 0.1, 0.06, 0.7], "800 to 850": [0.1, 0.025, 0.0, 0.03, 0.1]}}, "dielectric_response": {"method": "Perturbation theory in r²SCAN+rVV10 by our DFT code, on a shifted 2×2×2 mesh, with the ions' part from the harmonic modes at Γ. One soft mode can dominate that part in a cell, so these are medians over every cell.", "known_error": "These weren't themselves checked against measurements. In 356 oxide cells both constants were a median 2% above those of a method in VASP, whose static constant erred by about 25% against measured oxides. That one was 1.6 to 1.8 times too high for five of nine films with much La or Zr, and only 0.4 to 0.6 of the four highest measured constants, those of Nb₂O₅, SrTa₂O₆, LaLuO₃ and a bismuth borate.", "electronic_dielectric_constant": 3.85, "static_dielectric_constant": 18.4, "mean_born_charges_e": {"Ba": 2.76, "O": -2.45, "Zr": 4.69}}, "run_times": ["r²SCAN+rVV10 relaxation, perturbation theory with a field and Allen–Feldman sums in our DFT code, 6 runs (100 to 102 atoms): 638 to 743 s each on 16 vCPUs (AMD EPYC)."]}